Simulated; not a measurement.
{"formula": "CuF2", "space_group": "P2_1/c", "property": "relaxed structure and ground state", "method": {"name": "SCAN", "program": "VASP 6.6.1", "in_general": "The crystal is relaxed with density functional theory in VASP, a plane-wave PAW code, using SCAN, a meta-GGA functional, with spin. DFT starts from a learned potential's guess (PET-MAD or PET-OMat) where that lies near the starting structure, and from the starting structure too where the guess goes far. A few collinear magnetic orders are tried wherever a moment survives, and the relaxation keeps the starting symmetry unless such an order lowers it. All this is at 0 K, for perfectly ordered crystals, without zero-point energy, spin–orbit coupling, a Hubbard U or long-range dispersion forces. VASP gives the energies, forces and stresses, and our own optimiser moves the atoms and the cell, with the stress corrected for the finite cutoff."}, "values": {"volume_Å3_per_atom": 11.36, "density_g_per_cm3": 4.95, "formation_energy_eV_per_atom": -1.884, "band_gap_eV": 1.78, "least_direct_gap_eV": 1.96, "magnetic_order": "antiferromagnetic", "net_spin_moment_μB_per_formula_unit": 0.0, "largest_atomic_spin_moment_μB": 0.77}, "structure": {"cell": {"a": 3.326, "b": 4.503, "c": 5.294, "beta": 120.7}, "sites": [["Cu", "2a", 0, 0, 0], ["F", "4e", 0.2492, 0.1989, 0.7901]], "relaxed_in": "SCAN", "starting_structure": "a measured one from the Crystallography Open Database", "before_relaxation": {"space_group": "P2_1/c", "cell": {"a": 3.309, "b": 4.569, "c": 5.362, "beta": 121.11}, "sites": [["Cu", "2a", 0, 0, 0], ["F", "4e", 0.2558, 0.2032, 0.7951]]}}, "measured": ["Measured at an unlisted temperature: a = 3.309 Å, b = 4.569 Å, c = 5.362 Å and β = 121.11° (Fischer et al., Journal of Physics and Chemistry of Solids 35, 1683, 1974; COD 1533167). The relaxed volume is 1.8% smaller. In the measured cell, the relaxed fractional coordinates put every atom within 0.04 Å of its measured place."], "notes_on_the_results": {"notes": ["Relaxed CuF₂: space group P2_1/c, 6 atoms in the primitive cell, 11.36 Å³ per atom, 4.95 g/cm³", "Neighbours: Cu has 6 F (2 at 1.89, 2 at 1.91 and 2 at 2.33 Å) [CuF₆ octahedron, uneven bonds, angles 77 to 103°]. F has 3 Cu (1 at 1.89, 1 at 1.91 and 1 at 2.33 Å, the nearest two 132° apart). The shortest Cu–Cu distance is 3.33 Å.", "The strongest bonds, judged by their lengths, form a three-dimensional network, which would be layers without the Cu–F bonds of 2.33 Å or more.", "Formation energy: −1.884 eV per atom, from fcc Cu (space group Fm-3m) and F₂ molecules.", "Magnetism: antiferromagnetic, with no net moment. Spins are opposed in all of the Cu–Cu pairs at 3.33 Å and in all at 3.47 Å. The spins form alternating (1 0 −2) layers, 2.5 Å apart. The moments within atomic spheres, whose radii are about 0.4 of each atom's shortest bond and so grow with it, are Cu ±0.77 μB.", "This is the lowest state found from 11 collinear starts. On the structure relaxed from parallel spins, rougher runs with fewer k-points give the states these energies in meV per Cu, by the share of Cu–Cu pairs that are opposed: this order (all at 3.33 Å, all at 3.46 Å and none at 4.48 Å), −24; none at 3.33 Å, all at 3.46 Å and none at 4.48 Å, −18.6; none at 3.33 Å, half at 3.46 Å and none at 4.48 Å, −15.8; none at 3.33 Å, half at 3.46 Å and all at 4.48 Å, −15.3; parallel, 0. With each relaxed and with the full k-points, this state lies 24 meV per Cu below parallel spins. The list leaves out further states, from −13.7 up.", "Band gap (SCAN): 1.78 eV, indirect. The least direct gap is 1.96 eV. That is in the zone of the magnetic cell, which is twice as large as the crystal's primitive cell and folds its bands."]}, "run_times": {"this_calculation": ["VASP, SCAN single point, 15 runs (light settings): from 43 s (6 atoms, 72 k-points) to 3.9 min (12 atoms, 36 k-points, spin-polarised) on 4 vCPUs (Intel Xeon), summing to 37 min.", "VASP, SCAN single point, 2 runs (spin-polarised): 2.4 min (6 atoms, 280 k-points) and 6.9 min (12 atoms, 150 k-points) on 16 vCPUs (Intel Xeon).", "The learned potential PET-OMat, finite-difference Hessian to precondition DFT's relaxation, 2 runs: 9 s (12 atoms) and 12 s (6 atoms) on 4 vCPUs.", "VASP, SCAN relaxation, 2 runs (spin-polarised): 10 min (12 atoms, 36 k-points, 3 steps) and 15 min (6 atoms, 72 k-points, 6 steps) on 16 vCPUs (Intel Xeon).", "VASP, SCAN single point with band energies (12 atoms, 150 k-points, bands at 168 k-points, spin-polarised): 12 min on 16 vCPUs (AMD EPYC).", "Together these used 15 vCPU-hours."]}}